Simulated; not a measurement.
{"subject": "A step of wet etching: the Si–Si bond of SiH₃–SiH₃, attacked in water by H₂O₂, as an oxidant, with no further water molecules", "context": "The cluster is a free molecule that stands for one site of silicon, with no lattice to hold it. The etchant is met in peroxide baths. Clusters and etchants are crossed systematically, so this needn't be a workable etch, and one step's rate isn't a film's etch rate.", "cluster_smiles": "[SiH3:1][SiH3:2]", "etchant_smiles": "[OH:3][OH:4]", "numbered_atoms": "1 is the centre, 2 leaves it, and 3 or an atom like it attacks, and parts from 4. Protons on N, O, S and halogens are free to move, so the names are of the starting forms.", "total_charge": 0, "method": {"search": "A learned potential (OrbMol-v2), with a correction for the solvent that we fitted to DFT, searched at random for the complexes, intermediates and saddles, with protons passing directly or by way of the other molecules. It kept only paths on which the named etchant breaks the named bond, though a water may bind the centre too, and which leave the cluster's other bonds whole. So an attack by another of the molecules, on another bond or on a capping group may be faster. Most of that search ran on a quicker network that we taught to copy the potential, which then refined the lowest. A further search sought only a 1,2-shift, in which the oxidant's O binds one end of the bond, and the other end moves on to it as the oxidant splits. All structures are closed shells, so no path by way of radicals, or of the solid's own electrons and holes, was searched.", "structures_and_vibrations": "B3LYP-D4 in PySCF, in a C-PCM continuum of water with SMD's radii (but at least 2 Å for metals), then converged the lowest candidates, followed each saddle downhill to both its ends by relaxations in short steps, and gave the vibrations, by differences of its forces. Its basis is def2-SVP on H to F, and def2-TZVP on heavier atoms without the main groups' f functions, with diffuse functions on N, chalcogens and halogens. Every structure, vibration and energy here is from DFT or beyond. ", "energies": "Final energies are single points by PySCF, in the def2-TZVPD basis with density fitting, in SMD's continuum of water at 25 °C, with SMD18's radii for Br and I and at least 2 Å for each metal. Elements past Kr have def2's scalar-relativistic core potentials, and there is no other relativity, no spin–orbit coupling and no counterpoise correction. The second continuum is C-PCM, with 1.2 times the van der Waals radii (1.32 Å for H, and at least 2.4 Å for metals) and no surface tensions. The values in a vacuum are on the same structures. There most ions with two or more negative charges don't bind their last electrons, which only the basis holds in. CCSD(T) is a composite estimate of its basis limit in a vacuum, with ωB97M-V's solvation energy added: Hartree–Fock in quadruple zeta, MP2's correlation extrapolated from triple and quadruple zeta (both by PySCF), and Psi4's DLPNO-CCSD(T) less its local MP2 in triple zeta, with its normal cut-offs, but for a tight one on pairs and looser ones on triples. The bases are jun-cc-pV(n+d)Z for H, B to F and Al to Cl, cc-pwCVnZ for the d block, and aug-cc-pwCVnZ less its highest diffuse shell for the heavier p block, with core potentials from Cu on. The d block's outer cores and the heavier p block's d shells are correlated, and other cores are frozen. On 14 small reactions of ours, the local approximation was 0.014 eV (0.6% of their mean size) from canonical CCSD(T) on average, and at most 0.04 eV (3%), and bound every complex a little too weakly.", "charges_and_bond_orders": "Charges, Wiberg's bond orders (both in intrinsic atomic orbitals) and frontier levels are ωB97M-V's in SMD. Atoms are numbered by their lines in that point's own structure, and angles are in degrees.", "free_energies": "A free energy adds to each method's energy the zero-point and thermal terms of a rigid rotor and harmonic oscillator, with Grimme's free-rotor entropy for soft modes, at 1 mol/L. Each state is the lowest arrangement that was found for it, with no symmetry number or entropy of conformers, so values are for one bond. Changes of conformer and of hydrogen bonds, the moves of protons away from an intermediate's centre or within the reactants' and products' complexes, and a metal's uptake of water are all taken to be fast.", "barriers_and_rates": "The barrier is the largest rise in free energy along the path, from the separate reactants, their complex, or any intermediate that is reached before that rise's top. B3LYP-D4, with estimated thermal terms, judges which minima off the path are so reached. But where such a minimum seemed deep enough to raise the barrier, and its way in lay within about 30 kJ/mol of that top, ωB97M-V at 25 °C settles it for all methods. Every method's barrier is along the path that is lowest by ωB97M-V, which needn't be its own lowest. Rates are Eyring's, with no tunnelling or recrossing. The continuum is that of pure water at 25 °C at every temperature, which is a rough stand-in for a hot or concentrated bath, and its own entropy is counted in the energy. Bringing molecules together costs a gas's entropy here, so a barrier from the separate reactants probably grows too fast with temperature, by roughly 15 kJ/mol in 100 K, and these rates give no reliable activation energy."}, "known_errors": "These calculations missed their check against measurements, in every method. On 31 measured rates of molecules in water, ωB97M-V's barriers are 13 kJ/mol (17%) off on average, which is over a hundredfold in rate. It orders 49 of 53 clearly different pairs of molecules' rates rightly, but its differences are about as far off as the measured ones are large. Against 19 etch rates of Si, Ge and their compounds, each taken as one site's barrier, it's 27 kJ/mol (30%) off, and orders only 16 of 21 clear pairs rightly, so it doesn't predict selectivities. Its 22 activation energies are 30 kJ/mol (51%) too low on average. No molecule tested an oxidation, fluoride's attack on Si, or any bond of Si or Ge but Si–O, and nothing tested HfO₂, ZrO₂, a low-k film or any III–V compound but AlN. For Si–Si and Si–H bonds, ωB97M-V's barriers are 4 kJ/mol (5%) off on average against five etch rates of silicon, in baths with no oxidant. In our oxidations by peroxides, ωB97M-V is on average 14 kJ/mol (about 12% of the barrier) above CCSD(T) at 100 highest saddles whose O–O is over 1.7 Å, by up to 49, but on average level with it at 292 shorter ones. So a barrier with a long O–O is probably too high, and its choice between two mechanisms with unlike O–O lengths is unreliable. The products' complex is the lowest oxidised form that was found, which may lie further steps beyond the last saddle. In our own tests, three new searches in place of the one, with an earlier and less thorough way of following them up, moved 102 barriers by 4 kJ/mol (6%) on average, 13 of them by over 10, and by at most 26. Converging and vibrating the structures again in a triple-zeta basis on every atom moved 21 smaller cases' barriers by 1.2 kJ/mol (1.4%) on average, and by at most 4. The forces leave out the grid's response. Adding it, on a finer grid, moved 34 structures' free energies by 0.3 kJ/mol on average (0.4% of a typical barrier), and by at most 3.", "separate_reactants": {"about": "The zero of every level is the cluster alone at 1 mol/L, and the etchant together with its waters at 1 mol/L, each in the continuum.", "cluster": {"centre": "Si1", "centre's_charge": 0.39, "centre's_neighbours": [{"atoms": "Si1–Si2", "group": "SiH₃, which leaves", "length_ang": 2.348, "bond_order": 1.01, "charge": 0.39}, {"atoms": "Si1–H3", "group": "H", "length_ang": 1.487, "bond_order": 0.96, "charge": -0.13, "angle_from_the_leaving_atom": 110}, {"atoms": "Si1–H4", "group": "H", "length_ang": 1.487, "bond_order": 0.96, "charge": -0.13, "angle_from_the_leaving_atom": 110}, {"atoms": "Si1–H5", "group": "H", "length_ang": 1.487, "bond_order": 0.96, "charge": -0.13, "angle_from_the_leaving_atom": 110}], "highest_filled_eV": -10.248, "lowest_empty_eV": 1.155}, "etchant_with_its_waters": {"molecules": "H₂O₂", "highest_filled_eV": -11.166}}, "mechanism": "oxidation in one step", "lowest_path_found": [{"point": "the reactants' complex", "molecules": "Si₂H₆ + H₂O₂", "free_energy_at_25_C_kJ_per_mol": {"ωB97M-V": 22.9, "PBE0-D3(BJ)": 21.9, "r²SCAN-D4": 22.8, "LC-ωPBE-D3(BJ)": 22.9, "CCSD(T)": 23.3, "ωB97M-V in C-PCM": 27.5}, "energy_without_thermal_terms_by_ωB97M-V_kJ_per_mol": -10.2, "centre": "Si1", "centre's_charge": 0.39, "centre's_neighbours": [{"atoms": "Si1–Si2", "group": "SiH₃, which leaves", "length_ang": 2.347, "bond_order": 1.01, "charge": 0.39}, {"atoms": "Si1–H5", "group": "H", "length_ang": 1.488, "bond_order": 0.96, "charge": -0.14, "angle_from_the_leaving_atom": 110}, {"atoms": "Si1–H6", "group": "H", "length_ang": 1.486, "bond_order": 0.96, "charge": -0.13, "angle_from_the_leaving_atom": 110}, {"atoms": "Si1–H7", "group": "H", "length_ang": 1.487, "bond_order": 0.96, "charge": -0.13, "angle_from_the_leaving_atom": 111}]}, {"point": "saddle 1", "what": "Between the two ends of its descents, Si1–O4 forms, Si2–O4 forms, Si1–Si2 breaks and O3–O4 breaks.", "unstable_mode_per_cm": "175i", "that_mode_mostly_changes": ["Si1–O4", "Si2–O4"], "free_energy_at_25_C_kJ_per_mol": {"ωB97M-V": 159.9, "PBE0-D3(BJ)": 162.7, "r²SCAN-D4": 152.1, "LC-ωPBE-D3(BJ)": 175.0, "CCSD(T)": 170.3, "ωB97M-V in C-PCM": 170.6}, "energy_without_thermal_terms_by_ωB97M-V_kJ_per_mol": 116.3, "centre": "Si1", "centre's_charge": 0.49, "centre's_neighbours": [{"atoms": "Si1–Si2", "group": "SiH₃, which leaves", "length_ang": 2.37, "bond_order": 0.94, "charge": 0.36}, {"atoms": "Si1–O4", "group": "O(O)", "length_ang": 2.112, "bond_order": 0.25, "charge": -0.54, "hydrogen_bonds_accepted": 0, "angle_from_the_leaving_atom": 78}, {"atoms": "Si1–H5", "group": "H", "length_ang": 1.49, "bond_order": 0.93, "charge": -0.16, "angle_from_the_leaving_atom": 120}, {"atoms": "Si1–H6", "group": "H", "length_ang": 1.532, "bond_order": 0.83, "charge": -0.24, "angle_from_the_leaving_atom": 93}, {"atoms": "Si1–H7", "group": "H", "length_ang": 1.491, "bond_order": 0.93, "charge": -0.17, "angle_from_the_leaving_atom": 121}], "other_changing_bonds": [{"atoms": "Si2–O4", "length_ang": 2.821, "bond_order": 0.06}, {"atoms": "O3–O4", "length_ang": 1.515, "bond_order": 0.87}]}, {"point": "the products' complex", "molecules": "Si₂H₆O + H₂O", "free_energy_at_25_C_kJ_per_mol": {"ωB97M-V": -490.0, "PBE0-D3(BJ)": -464.5, "r²SCAN-D4": -477.7, "LC-ωPBE-D3(BJ)": -477.5, "CCSD(T)": -499.6, "ωB97M-V in C-PCM": -491.2}, "energy_without_thermal_terms_by_ωB97M-V_kJ_per_mol": -526.5, "centre": "Si1", "centre's_charge": 1.03, "centre's_neighbours": [{"atoms": "Si1–Si2", "group": "SiH₃(O), which leaves", "length_ang": 3.116, "bond_order": 0, "charge": 1.03}, {"atoms": "Si1–O3", "group": "O(Si)", "length_ang": 1.661, "bond_order": 0.71, "charge": -1.01, "hydrogen_bonds_accepted": 1}, {"atoms": "Si1–H5", "group": "H", "length_ang": 1.482, "bond_order": 0.92, "charge": -0.17}, {"atoms": "Si1–H6", "group": "H", "length_ang": 1.482, "bond_order": 0.92, "charge": -0.17}, {"atoms": "Si1–H7", "group": "H", "length_ang": 1.478, "bond_order": 0.93, "charge": -0.16}]}], "barrier": {"at_25_C_kJ_per_mol": {"ωB97M-V": 159.9, "PBE0-D3(BJ)": 162.7, "r²SCAN-D4": 152.1, "LC-ωPBE-D3(BJ)": 175.0, "CCSD(T)": 170.3, "ωB97M-V in C-PCM": 170.6}, "range_over_the_methods_kJ_per_mol": 22.9, "that_range_as_percent_of_ωB97M-V's_barrier": 14, "by_ωB97M-V_it_runs": "from the separate reactants to saddle 1", "its_parts_by_ωB97M-V_kJ_per_mol": {"energy_in_a_vacuum": 167.6, "the_continuum": -51.3, "zero_point_energy": 5.9, "thermal_enthalpy": -0.8, "minus_T_times_entropy": 38.5}, "the_same_rise_by_the_structures'_B3LYP-D4_kJ_per_mol": 167.9}, "rates": [{"celsius": 25, "barrier_by_ωB97M-V_kJ_per_mol": 159.9, "log10_of_the_rate_per_second_with_1_mol_per_L_of_etchant": {"ωB97M-V": -15.2, "PBE0-D3(BJ)": -15.7, "r²SCAN-D4": -13.9, "LC-ωPBE-D3(BJ)": -17.9, "CCSD(T)": -17.0, "ωB97M-V in C-PCM": -17.1}, "log10_of_the_dilute_rate_constant_from_the_separate_reactants_by_ωB97M-V_L_per_mol_s": -15.2}, {"celsius": 80, "barrier_by_ωB97M-V_kJ_per_mol": 167.2, "log10_of_the_rate_per_second_with_1_mol_per_L_of_etchant": {"ωB97M-V": -11.9, "PBE0-D3(BJ)": -12.3, "r²SCAN-D4": -10.7, "LC-ωPBE-D3(BJ)": -14.1, "CCSD(T)": -13.4, "ωB97M-V in C-PCM": -13.5}}], "rival_saddles": [{"between_the_same_states_as": "saddle 1", "point": "saddle 2", "what": "Between the two ends of its descents, Si1–O3 forms, Si2–O3 forms, Si1–Si2 breaks, O3–O4 breaks and H11 moves from O3 to O4.", "unstable_mode_per_cm": "576i", "that_mode_mostly_changes": ["O3–O4", "Si2–O3", "Si1–O3"], "free_energy_at_25_C_kJ_per_mol": {"ωB97M-V": 172.0, "PBE0-D3(BJ)": 145.8, "r²SCAN-D4": 102.4, "LC-ωPBE-D3(BJ)": 203.4, "CCSD(T)": 142.6, "ωB97M-V in C-PCM": 171.7}, "energy_without_thermal_terms_by_ωB97M-V_kJ_per_mol": 136.0, "centre": "Si1", "centre's_charge": 0.45, "centre's_neighbours": [{"atoms": "Si1–Si2", "group": "SiH₃(O), which leaves", "length_ang": 2.51, "bond_order": 0.64, "charge": 0.63}, {"atoms": "Si1–O3", "group": "OH(O)(Si)", "length_ang": 2.548, "bond_order": 0.2, "charge": -0.47, "hydrogen_bonds_accepted": 0, "angle_from_the_leaving_atom": 45}, {"atoms": "Si1–H5", "group": "H", "length_ang": 1.481, "bond_order": 0.95, "charge": -0.13, "angle_from_the_leaving_atom": 126}, {"atoms": "Si1–H6", "group": "H", "length_ang": 1.484, "bond_order": 0.96, "charge": -0.12, "angle_from_the_leaving_atom": 98}, {"atoms": "Si1–H7", "group": "H", "length_ang": 1.485, "bond_order": 0.94, "charge": -0.13, "angle_from_the_leaving_atom": 101}], "other_changing_bonds": [{"atoms": "Si2–O3", "length_ang": 1.951, "bond_order": 0.37}, {"atoms": "O3–O4", "length_ang": 1.775, "bond_order": 0.63}]}], "net_reaction": {"about": "That bond's reaction with the neutral reagent, between separate molecules in the continuum with no explicit water, each at 1 mol/L but for water, which is pure. The path's own products may differ from these, as by taking up water. Against eight measured equilibria, ωB97M-V's net reactions are 28 kJ/mol (109%) too favourable for the four in which HF replaces a borate's OH, and 6 (47%) off on average for the rest.", "smiles": "OO + [SiH3][SiH3] >> O + [SiH3]O[SiH3]", "free_energy_at_25_C_kJ_per_mol": {"ωB97M-V": -502.7, "PBE0-D3(BJ)": -475.6, "r²SCAN-D4": -489.2, "LC-ωPBE-D3(BJ)": -490.9, "CCSD(T)": -512.1, "ωB97M-V in C-PCM": -504.9}, "energy_without_thermal_terms_by_ωB97M-V_kJ_per_mol": -517.6}, "starts_in_the_search": 29751, "doubts": ["Some of these results are doubtful; see the notes after them."], "series": ["Si–SiH₃, with H or SiH₃ on the centre, in which what changes is the number of SiH₃ groups on the centre", "Si–SiH₃, with H or OH on the centre, in which what changes is the number of OH groups on the centre", "Si–SiH₃, with H or F on the centre, in which what changes is the number of F groups on the centre", "MH₃–M′H₃, in which what changes is the elements M and M′", "Si–SiH₃, with H or NH₂ on the centre, in which what changes is the number of NH₂ groups on the centre", "SiH₃–SiH₃ with each etchant"], "structures_ang": {"the separate cluster": ["Si 0.959 0.636 -0.232", "Si -0.959 -0.636 0.233", "H 0.786 1.385 -1.506", "H 1.211 1.614 0.860", "H 2.148 -0.247 -0.360", "H -1.225 -1.594 -0.873", "H -0.777 -1.407 1.492", "H -2.143 0.249 0.387"], "the reactants' complex": ["Si -0.133 -0.065 -1.624", "Si -1.621 -0.377 0.165", "O 2.079 -0.189 1.770", "O 1.897 1.207 1.478", "H 1.227 -0.533 -1.242", "H -0.052 1.373 -1.989", "H -0.577 -0.835 -2.816", "H -2.992 0.058 -0.210", "H -1.667 -1.810 0.559", "H -1.176 0.422 1.339", "H 2.062 -0.597 0.884", "H 0.953 1.346 1.684"], "saddle 1": ["Si 0.816 -0.517 -0.075", "Si -1.377 -1.401 -0.227", "O 0.330 2.531 0.367", "O -0.379 1.203 0.196", "H 1.410 -0.201 1.254", "H 1.478 -1.878 -0.312", "H 1.429 0.232 -1.209", "H -2.558 -0.527 -0.006", "H -1.460 -2.518 0.757", "H -1.515 -2.003 -1.584", "H 0.984 2.603 -0.365", "H 0.842 2.476 1.205"], "the products' complex": ["Si 0.950 0.481 1.391", "Si -1.652 -0.526 0.005", "O -0.110 0.061 0.183", "O 1.134 0.425 -2.412", "H 0.387 1.606 2.176", "H 1.174 -0.684 2.279", "H 2.214 0.888 0.742", "H -1.872 -0.746 -1.440", "H -2.623 0.463 0.531", "H -1.785 -1.801 0.749", "H 1.465 -0.451 -2.662", "H 0.718 0.285 -1.540"], "saddle 2": ["Si 1.568 -0.485 0.501", "Si -0.905 -0.826 0.246", "O -0.352 0.936 -0.384", "O -1.337 2.172 -1.192", "H 2.278 0.813 0.450", "H 2.012 -1.355 -0.618", "H 1.819 -1.135 1.812", "H -0.580 -2.195 0.805", "H -1.432 -1.124 -1.103", "H -1.904 -0.297 1.202", "H -0.157 1.538 0.364", "H -1.009 1.958 -2.083"]}, "notes_on_the_results": {"doubts": ["For saddle 2: Its closed shell is unstable: letting the spins polarise lowers PBE0's energy by 0.02 eV in a small basis, but the energies are the closed shell's.", "By PBE0-D3(BJ), r²SCAN-D4 and CCSD(T), saddle 2 is lower than saddle 1, so their own lowest path would cross that one."]}, "run_times": ["search by a learned potential (OrbMol-v2) plus a model of solvation (12 atoms): 882 s on 16 vCPUs (AMD EPYC).", "convergence of saddles, with the descents to their ends, by B3LYP-D4 in C-PCM water, in PySCF, 5 runs (12 atoms): 129 to 382 s each on 4 vCPUs (AMD EPYC, Intel Xeon).", "relaxation of the lowest candidates by B3LYP-D4 in C-PCM water, in PySCF, 6 runs (3 to 12 atoms): 16 to 136 s each on 4 vCPUs (AMD EPYC, Intel Xeon).", "search by a learned potential (OrbMol-v2) plus a model of solvation, 2 runs (12 atoms): 169 to 173 s each on 32 vCPUs (AMD EPYC, Intel Xeon).", "vibrations by B3LYP-D4 in C-PCM water, in PySCF, 9 runs (3 to 12 atoms): 7 to 271 s each on 4 vCPUs (AMD EPYC, Intel Xeon).", "def2-TZVPD single points in PySCF, in four functionals in SMD water, and in ωB97M-V also in C-PCM and a vacuum, 9 runs (3 to 12 atoms): 18 to 158 s each on 4 vCPUs (AMD EPYC, Intel Xeon).", "search by a learned potential (OrbMol-v2) plus a model of solvation, 4 runs (3 to 9 atoms): 10 to 188 s each on 4 vCPUs (AMD EPYC, Intel Xeon)."]}